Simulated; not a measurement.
{"formula": "Co2CuGe", "space_group": "I4/mmm", "property": "magnetic ordering temperature, exchange couplings and magnons", "method": {"name": "r²SCAN linear response, with a classical Monte Carlo", "program": "The DFT code and UppASD 6.0.2"}, "notes": ["The spins are turned slightly, with all the electrons free to relax, and the energy is mapped on E = −Σ J e·e over pairs of unit vectors, so a positive J favours parallel spins.", "The response is on a k-mesh of 1,000 points, with 92 empty bands and a smearing of 0.1 eV.", "The model leaves out anisotropy, which can hold a collinear order against a small gain.", "The Curie–Weiss temperature is much rougher than an ordering temperature, and can have the wrong sign where couplings compete.", "A coupling's neighbours are the number of such pairs that an atom of its first site has, on average.", "The remaining notes are on the crystal's structure and ground state.", "r²SCAN puts the magnetic metals Cr, Fe and Co too low in energy beside many of their compounds, so one that has been made can seem unstable, most of all where that element is among its competing phases.", "r²SCAN can give a metal moments that are too large, or that the real one lacks, and can choose the wrong order."], "caution": "Some of these results are doubtful; see the notes after them.", "values": {"neel_temperature_K": null, "mean_field_temperature_K": null, "curie_weiss_temperature_K": -325, "model_keeps_the_order": false, "magnon_bandwidth_meV": null, "mean_spins_with_what_they_induce_μB": {"Co": 1.04}, "chief_couplings": [{"pair": "Co–Co", "distance_Å": 2.77, "neighbours": 4, "spins": "opposed", "J_meV": 1.6}, {"pair": "Co–Co", "distance_Å": 2.96, "neighbours": 2, "spins": "parallel", "J_meV": 15.7}, {"pair": "Co–Co", "distance_Å": 3.92, "neighbours": 4, "spins": "parallel", "J_meV": 0.9}, {"pair": "Co–Co", "distance_Å": 4.05, "neighbours": 8, "spins": "opposed", "J_meV": -4.3}, {"pair": "Co–Co", "distance_Å": 4.91, "neighbours": 4, "spins": "parallel", "J_meV": -3.8}, {"pair": "Co–Co", "distance_Å": 4.91, "neighbours": 4, "spins": "parallel", "J_meV": 2.7}, {"pair": "Co–Co", "distance_Å": 5.54, "neighbours": 4, "spins": "parallel", "J_meV": -12.2}, {"pair": "Co–Co", "distance_Å": 6.2, "neighbours": 8, "spins": "opposed", "J_meV": -2.6}, {"pair": "Co–Co", "distance_Å": 8.32, "neighbours": 4, "spins": "opposed", "J_meV": -3.8}]}, "structure": {"cell": {"a": 3.92, "c": 5.914}, "sites": [["Co", "4d", 0, 0.5, 0.25], ["Cu", "2a", 0, 0, 0], ["Ge", "2b", 0, 0, 0.5]], "relaxed_in": "r²SCAN", "starting_structure": "a calculated one from the Alexandria database"}, "ground_state": {"method": "r²SCAN", "program": "dft", "energy_above_hull_meV_per_atom": 113, "magnetic_order": "antiferromagnetic"}, "notes_on_the_results": {"notes": ["In this calculation it is a metal.", "All of one atom's couplings add up to: Co +54.2 meV. In such a sum each counts as positive where it favours this order. The model fades them out between 7 and 14 Å, and each sum is of the faded ones, though the chief couplings are given whole. Couplings that aren't listed change these sums markedly. In the model, parallel spins lie 69 meV per spin above this order, with the structure held.", "Cooled in UppASD, the model ends in a spiral or canted state, 18 meV per spin below this order. That gain is 40.3% of the cooled state's energy. In that state the Co–Co pairs at 4.05 Å that are opposed in this order have a mean cosine of +0.17, and the Co–Co pairs at 5.54 Å that are parallel in this order have a mean cosine of −0.94.", "In a classical Monte Carlo (UppASD) the cooled state orders at 248 K, against 351 K in mean field. Since that state isn't the collinear order that was calculated, neither of its temperatures is given as a value. Couplings from small turns may not hold so far from the calculated order, so they suggest only that turning some spins would lower it. Moments this small change their size as they turn, which the model leaves out, so the temperatures may be wrong by a factor of two or more.", "The remaining notes are on the crystal's structure and ground state.", "The crystal's relaxation began in space group Fm-3m with 4 atoms in the primitive cell, and didn't keep that symmetry."]}, "run_times": {"this_property": ["r²SCAN single point (8 atoms, 150 k-points, spin-polarised, light settings): 8 s on 4 vCPUs (AMD EPYC).", "r²SCAN single point with exchange couplings (8 atoms, 1,000 k-points, spin-polarised): 18 min on 16 vCPUs (AMD EPYC).", "UppASD, classical Heisenberg Monte Carlo temperature scan with the model's ground state (4 spins and 976 couplings per cell, supercells of some thousands of spins): 91 s on 16 vCPUs (AMD EPYC).", "Together these used 5.3 vCPU-hours."]}}